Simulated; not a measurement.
{"formula": "Ba2AuSi2", "space_group": "C2/m", "property": "optical response and colour of a metal", "method": {"name": "r²SCAN", "program": "dft", "known_error": "In our tests on 21 metals, its reflectance near 633 nm missed the measured one by 4 percentage points in the median, but by 19 to 28 in copper, TiN and AuAl₂, and in an earlier test by 38 in VN."}, "notes": ["The spectrum is that of independent particles, without local fields or spin–orbit coupling. The free electrons' damping isn't calculated, but taken as 0.1 eV. The transitions between bands are smeared by 0.1 eV, and their lifetimes, which would smooth peaks and dips, are left out.", "A reflectance is a flat surface's at normal incidence, and the colour is that of its mirror reflection in daylight. They and ε are means over polarisations. The film is free-standing and has that mean ε, and the sunlight is AM1.5G. The sphere is far smaller than the wavelength, and a value for a range is a mean over photon energy.", "r²SCAN puts the filled d bands of Au too high, so any transitions from them begin too low, in a true metal by some tenths of an eV.", "The lowest plasmon is taken as the first energy at which ε₁ rises through zero with an ε₂ under 2, or under 5 if that zero is sharp. The strongest peak of energy loss can lie far higher. Over 8 eV ε₁ often grazes zero, so the plasmon can be many eV wide, and another zero could have counted. Its energy hasn't been tested against measurement."], "caution": "The crystal's structure or ground state is in some doubt; see the notes after the results.", "values": {"unscreened_plasma_energy_of_free_electrons_eV": 1.77, "least_unscreened_plasma_energy_over_polarisations_eV": 1.08, "polarisation_of_plasmon_and_onset": "in the direction in which the crystal conducts best", "lowest_plasmon_eV": 10.78, "interband_onset_eV": null, "reflectance_percent": {"450 nm": 41, "550 nm": 40, "633 nm": 43, "650 nm": 43}, "permittivity_at_633_nm": {"ε1": 4.5, "ε2": 13}, "interband_ε2": {"0.5 eV": 35, "0.75 eV": 26, "1 eV": 12, "1.25 eV": 12, "1.5 eV": 15, "2 eV": 12, "3 eV": 10, "5 eV": 6.4}, "colour_CIELAB": {"L*": 70, "a*": 1, "b*": 0, "C*": 1}, "sunlight_absorbed_by_an_opaque_piece_percent": 57, "daylight_through_a_10_nm_film_percent": 36, "width_of_hyperbolic_range_eV": 0.0, "absorption_of_a_small_sphere_in_water_um2_per_um3": {"400 to 700 nm": 16, "700 to 1350 nm": 5.9}, "mean_interband_ε2_from_800_to_2500_nm": 18}, "structure": {"cell": {"a": 12.239, "b": 4.572, "c": 12.615, "beta": 125.07}, "sites": [["Ba", "4i", 0.0714, 0, 0.3469], ["Ba", "4i", 0.2087, 0, 0.0952], ["Au", "4i", 0.2287, 0, 0.6807], ["Si", "4i", 0.3864, 0, 0.4144], ["Si", "4i", 0.5158, 0, 0.1034]], "relaxed_in": "r²SCAN", "starting_structure": "a guess, made by putting other elements into a known structure and scaling its cell"}, "ground_state": {"method": "r²SCAN", "program": "dft", "energy_above_hull_meV_per_atom": 68, "magnetic_order": "none"}, "notes_on_the_results": {"notes": ["The free electrons' plasma energy is 1.77 eV (2.2 at 54° from c, 1.8 along b and 1.1 at 19° from a). The plasmon is given for light polarised in the direction in which the crystal conducts best. That polarisation's ε₁ first rises through zero at 0.24 eV, but with an ε₂ of 64 that is too damped to count as a plasmon. The lowest zero that is sharp, or has little loss, is the plasmon at 10.78 eV.", "Up to 8 eV, the mean ε₂ of the transitions between bands has local peaks of 37 at 0.4 eV and 15 at 1.5 eV. For light polarised in the direction in which the crystal conducts best, the ε₂ of the transitions between bands is already over 1 at 0.3 eV, the lowest energy that is looked at, so no onset is given. A clear window, in which it stays under 1 just above the plasmon, is looked for only where the plasmon lies under 5 eV.", "At 633 nm, by axis, ε is −0.23 + 14i at 58° from a, 4.6 + 15i along b and 9.0 + 9.0i at 23° from c. Depending on the polarisation, the reflectance runs from 35 to 49%, a contrast of 14 points.", "The absorption of a small sphere of it in water has no strong, clear peak between 0.5 and 5 eV, but rises to 70 μm² per μm³ by 5 eV. The sphere's plasmon needs ε₁ near −3.5 and a small ε₂.", "From 2.43 eV to 5.29 eV, ε₁ is negative for one polarisation and positive for another, and that is the widest of several such stretches. But to count as hyperbolic it has to be larger in size than ε₂ in both, and no such range is 0.05 eV wide. Within that stretch it comes nearest at 4.20 eV, where ε is −1.5 + 7.1i along b and 3.0 + 8.7i at 26° from c.", "The remaining notes are on the crystal's structure and ground state.", "The crystal's relaxation moved far from the starting structure."]}, "run_times": {"this_property": ["r²SCAN single point with independent-particle optics (10 atoms, 240 k-points, 147 bands, k·p interpolation between the k-points): 71 s on 16 vCPUs (AMD EPYC)."]}}